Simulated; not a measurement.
{"formula": "EuHfSi2O7", "space_group": "C2", "property": "magnetic ordering temperature, exchange couplings and magnons", "method": {"name": "r²SCAN+U (U = 5.4 eV on Eu) linear response, with a classical Monte Carlo", "program": "The DFT code and UppASD 6.0.2", "known_error": "It gave 0.5 to 2.9 times the measured one, and came within a quarter for none."}, "notes": ["These values belong to the calculated collinear order, which may well not be the real one, and another order would have others.", "The spins are turned slightly, with all the electrons free to relax, and the energy is mapped on E = −Σ J e·e over pairs of unit vectors, so a positive J favours parallel spins.", "The Curie–Weiss temperature is much rougher than an ordering temperature, and can have the wrong sign where couplings compete.", "A coupling's neighbours are the number of such pairs that an atom of its first site has, on average.", "With the same couplings, quantum spins S would have mean-field and Curie–Weiss temperatures (S + 1)/S times as large as these classical ones.", "The model leaves out the spins' dipolar energy, which matters where they order at a few kelvin.", "With a U the couplings and magnons may still be too strong. Classical spins order too low, which can hide that in the temperature.", "The values leave out spin–orbit coupling.", "The remaining notes are on the crystal's structure and ground state.", "r²SCAN can make the volume of a compound of divalent Eu 5% too small.", "r²SCAN puts europium's filled 4f states too high, so the real gap may be much wider than r²SCAN's.", "With spin–orbit coupling a gap in r²SCAN is usually too narrow, so it needn't be nearer the real one than the gap without.", "r²SCAN can choose the wrong magnetic order, or give one to a crystal that really has none."], "caution": "The crystal's structure or ground state is in some doubt; see the notes after the results.", "values": {"curie_temperature_K": 0.48, "mean_field_temperature_K": 0.61, "curie_weiss_temperature_K": 0.61, "model_keeps_the_order": true, "magnon_bandwidth_meV": 0.064, "spin_wave_stiffness_meV_Å2": 0.25, "exchange_stiffness_pJ_per_m": 0.01, "mean_spins_with_what_they_induce_μB": {"Eu": 7.0}, "chief_couplings": [{"pair": "Eu–Eu", "distance_Å": 4.68, "neighbours": 2, "J_meV": 0.02}, {"pair": "Eu–Eu", "distance_Å": 5.58, "neighbours": 4, "J_meV": 0.01}]}, "structure": {"cell": {"a": 7.002, "b": 8.703, "c": 4.682, "beta": 100.27}, "sites": [["Eu", "2a", 0, 0, 0], ["Hf", "2a", 0, 0.5998, 0], ["Si", "4c", 0.2098, 0.2755, 0.4249], ["O", "2b", 0, 0.2112, 0.5], ["O", "4c", 0.1352, 0.7802, 0.2765], ["O", "4c", 0.1756, 0.4364, 0.2453], ["O", "4c", 0.2223, 0.6424, 0.78]], "relaxed_in": "r²SCAN", "starting_structure": "a calculated one from the Open Quantum Materials Database"}, "ground_state": {"method": "r²SCAN", "program": "dft", "energy_above_hull_meV_per_atom": 17, "magnetic_order": "ferromagnetic", "kind_of_order_is_decided_in_this_method": false}, "notes_on_the_results": {"notes": ["Europium's couplings are weak, so they can be sensitive to the PAW data, to the U, and to the orbitals on which that acts, which here are orthogonalised pseudo-atomic ones.", "In this calculation it is an insulator.", "All of one atom's couplings add up to: Eu +0.16 meV. The model fades them out between 7 and 14 Å, and each sum is of the faded ones, though the chief couplings are given whole. Couplings that aren't listed change these sums markedly.", "In the model this order is stable against every small turn, so no spiral, canting or other order lies lower.", "The magnons are from linear spin-wave theory without anisotropy. Their stiffness is the geometric mean of three principal values that run from 0.18 to 0.31 meV Å².", "The response is on a k-mesh of 144 points, with a smearing of 0.05 eV.", "The remaining notes are on the crystal's structure and ground state.", "The magnetic order is undecided, since the lowest states are too close to rank with confidence.", "The gap depends on the order: in r²SCAN and on the same k-points, another state, with opposed spins and no net moment, has a gap that is 0.09 eV wider."]}, "run_times": {"this_property": ["r²SCAN+U single point (11 atoms, 120 k-points, spin-polarised, light settings): 13 s on 4 vCPUs (AMD EPYC).", "r²SCAN+U single point with exchange couplings (11 atoms, 144 k-points, spin-polarised): 6.4 min on 4 vCPUs (Intel Xeon).", "UppASD, classical Heisenberg Monte Carlo temperature scan with the model's ground state and spin waves (1 spin and 41 couplings per cell, supercells of some thousands of spins): 66 s on 2 vCPUs (Intel Xeon).", "Together these used 29 vCPU-minutes."]}}